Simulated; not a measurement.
{"formula": "CaHAt2", "space_group": "P-1", "property": "spin–orbit splittings at the band edges", "method": {"name": "r²SCAN with spin–orbit coupling", "program": "dft", "known_error": "In our tests on 11 semiconductors with no atom heavier than tellurium, r²SCAN's split-off energies were typically 5% under the measured ones (in Carrier and Wei, arXiv:cond-mat/0403409), while its gaps are usually too narrow, and its spin splittings have had only one test against measurement (Sakano et al., arXiv:1205.3005)."}, "notes": ["The bands, and so the gap, were made self-consistent with spin–orbit coupling, with no atom moved.", "The crystal has an inversion, which with time reversal keeps every level twofold, so no band's spins are split.", "Coordinates of k are in the reciprocal axes of the conventional cell.", "The remaining notes are on the crystal's structure and ground state.", "Nearly all the compounds of At from which the hull is built are copies of like elements' compounds, so a missing competing phase is likelier than usual.", "Spin–orbit coupling, left out unless a result names it, is strong in At. In our r²SCAN tests it raised four astatides' formation energies by 0.2 eV per At atom, lowered KAtF₄'s by as much, and narrowed the astatides' gaps by up to 0.9 eV.", "The gap in r²SCAN+rVV10 is typically 20 to 30% too narrow, by our tests.", "With spin–orbit coupling a gap in r²SCAN+rVV10 is usually too narrow, so it needn't be nearer the real one than the gap without."], "structure": {"cell": {"a": 4.588, "b": 7.972, "c": 9.023, "alpha": 116.78, "beta": 104.64, "gamma": 90.07}, "sites": [["Ca", "2i", 0.2448, 0.2461, 0.4912], ["H", "2i", 0.0584, 0.0296, -0.0033], ["At", "2i", 0.132, 0.4704, 0.2625], ["At", "2i", 0.371, 0.0487, 0.7407]], "relaxed_in": "r²SCAN+rVV10", "starting_structure": "a guess, made by putting other elements into another crystal's structure, with its cell estimated from like compounds, by learned potentials and a fit to DFT's volumes"}, "values": {"r²SCAN_gap_without_the_coupling_eV": 3.87, "r²SCAN_gap_with_the_coupling_eV": 2.97, "valence_top_at": "Γ", "conduction_bottom_at": "near k = (0.48, −0.5, 0.24)", "valence_spin_splitting_meV": 0, "valence_spin_splitting_coefficient_α_eV_Å": 0, "conduction_spin_splitting_meV": 0, "conduction_spin_splitting_coefficient_α_eV_Å": 0}, "ground_state": {"method": "r²SCAN+rVV10", "program": "dft", "energy_above_hull_meV_per_atom": 22, "magnetic_order": "none"}, "notes_on_the_results": {"notes": ["Without the coupling, the valence edge at Γ has three levels within 65 meV. With it, the second pair of levels there lies 46 meV lower than the first, and the third 824 meV lower. The closest fit to one threefold level has a split-off energy of 799 meV. That doesn't count as a value, since without the coupling another level lies 644 meV lower, and the coupling here may be strong enough to mingle the two.", "Without the coupling, the conduction edge isn't a threefold level that lies clear of the other bands, so it gets no split-off energy."]}, "run_times": {"this_property": ["r²SCAN single point (8 atoms, 45 k-points): 23 s on 4 vCPUs (Intel Xeon).", "r²SCAN single point (8 atoms, 144 k-points): 16 s on 16 vCPUs (Intel Xeon).", "r²SCAN single point with band energies (8 atoms, 45 k-points, bands at 154 k-points): 24 s on 16 vCPUs (Intel Xeon).", "r²SCAN single point with band energies (8 atoms, 45 k-points, bands at 37 k-points): 30 s on 4 vCPUs (Intel Xeon).", "r²SCAN+SOC single point with band energies (8 atoms, 45 k-points, with a search for the band edges over many further k-points): 13 min on 16 vCPUs (Intel Xeon).", "Together these used 3.6 vCPU-hours."]}}